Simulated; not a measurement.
{"formula": "MnCrSnO6", "space_group": "P4_2nm", "property": "magnetic ground state among collinear orders", "method": {"name": "r²SCAN+U (U = 1.7 eV on Mn and 1 eV on Cr)", "program": "dft", "known_error": "On oxides and halides with a U in our tests, it told rightly whether a magnet has a net moment or is an antiferromagnet in 158 of 184, missed measured ordered moments by 0.3 μB on average, and gave an order to 10 of 11 that really have none. Its competing phases and elements may have used one too. Put on one zero, their energies agreed within 0.13 meV per atom in nine of ten, but about one magnetic run in fifty ended in another state."}, "notes": ["The moments are spins alone, and a site's is that within a sphere whose radius is about 0.4 of its atom's shortest bond.", "A label such as O3 counts that element's sites, in the structure's order.", "The values with spin–orbit coupling rest on a further run, with no atom moved and the spins started along c. All the others leave it out.", "In our tests on oxides, the gap in r²SCAN with a U missed measured ones by 0.5 eV on average, and was about as often too wide as too narrow."], "caution": "Some of these results are doubtful; see the notes after them.", "values": {"magnetic_order": "antiferromagnetic", "kind_of_order_is_decided_in_this_method": true, "net_moment_μB_per_formula_unit": 0.0, "site_moments_μB": {"Mn": [2.61, -2.61], "Cr": [1.75, -1.75], "O3": [0.08, -0.08]}, "with_spin_orbit": {"sizes_of_spin_moments_μB": {"Mn": 2.61, "Cr": 1.75}}, "without_it_on_the_same_k_points": {"sizes_of_spin_moments_μB": {"Mn": 2.61, "Cr": 1.75}}, "list_of_orders": [{"order": "the ground state's order (spins opposed in none of the Cr–Mn pairs at 3.00 Å, half at 3.54 Å, all of the Mn–Mn pairs at 4.52 Å and all of the Cr–Mn pairs at 6.03 Å)", "energy_meV_per_magnetic_atom": -10.9}, {"order": "spins opposed in all of the Cr–Mn pairs at 3.00 Å, half at 3.54 Å, all of the Mn–Mn pairs at 4.52 Å and none of the Cr–Mn pairs at 6.03 Å", "energy_meV_per_magnetic_atom": -5.3}, {"order": "parallel spins", "energy_meV_per_magnetic_atom": 0}, {"order": "Cr opposed to Mn (spins opposed in all of the Cr–Mn pairs at 3.00 Å, all at 3.54 Å, none of the Mn–Mn pairs at 4.52 Å and all of the Cr–Mn pairs at 6.03 Å)", "energy_meV_per_magnetic_atom": 12.3}]}, "structure": {"cell": {"a": 4.521, "c": 9.03}, "sites": [["Mn", "2a", 0, 0, 0], ["Cr", "2a", 0, 0, 0.3326], ["Sn", "2a", 0, 0, 0.6639], ["O", "4c", 0.1832, 0.1832, 0.1637], ["O", "4c", 0.2037, 0.2037, 0.49], ["O", "4c", 0.2033, 0.2033, 0.8399]], "relaxed_in": "r²SCAN+U (U = 1.7 eV on Mn and 1 eV on Cr)", "starting_structure": "a calculated one from the Alexandria database"}, "ground_state": {"method": "r²SCAN+U", "program": "dft", "energy_above_hull_meV_per_atom": 67}, "notes_on_the_results": {"notes": ["By their coarse meshes of k-points, the list's energies can be several meV off.", "Spins are parallel out to 3.00 Å, and opposed in half of the Cr–Mn pairs at 3.54 Å and in all of the Cr–Cr pairs at 4.52 Å.", "This is the lowest state found from 16 collinear starts. The list's distances and energies, per Mn or Cr atom, are from rougher runs with fewer k-points, on the structure relaxed from parallel spins. With the two compared states relaxed and with the full k-points, this state lies 11.6 meV per Mn or Cr atom below parallel spins. The list leaves out further states, from +2.3 up.", "The electrons with a U may settle in several states, and this is the lowest that a search found in this cell."]}}